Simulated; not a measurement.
{"formula": "Bi2(SO4)3", "space_group": "C2/c", "property": "electronic permittivity and Born charges", "method": {"name": "HSE06 perturbation theory, with the ions held, on the structure from r²SCAN", "program": "dft", "known_error": "In our tests of HSE06 on 19 crystals without moments, the electronic permittivity was typically 2% from the measured one, and at worst 35% too low."}, "notes": ["The indices and the reflectance, at normal incidence, hold well below the gap and above the vibrations, and the polarisability is by Clausius and Mossotti's relation. A single permittivity is a mean over directions, and the single index and the reflectance follow from the mean electronic permittivity. The principal indices are listed lowest first, and the birefringence is their spread.", "Tensors have x along a and y in the plane of a and b, and a Born tensor is that of the atom at its site's listed position, with a row for each direction of the field. An element's sites are numbered in the structure's order.", "The structure's stability wasn't tested in HSE06.", "The values leave out spin–orbit coupling.", "The remaining notes are on the crystal's structure and ground state.", "With spin–orbit coupling a gap in r²SCAN is usually too narrow, so it needn't be nearer the real one than the gap without."], "caution": "The crystal's structure or ground state is in some doubt; see the notes after the results.", "values": {"electronic_permittivity": 3.09, "refractive_index": 1.76, "principal_refractive_indices": [1.722, 1.756, 1.795], "birefringence": 0.073, "reflectance_below_the_gap": 0.076, "electronic_polarisability_Å3_per_formula_unit": 23.8, "electronic_permittivity_tensor": [[3.05, 0, 0.12], [0, 3.08, 0], [0.12, 0, 3.14]], "born_charges_e": [{"site": "Bi", "mean": 4.95, "tensor": [[4.76, 0.35, 0.02], [0.38, 5.0, -0.06], [0.19, -0.42, 5.1]]}, {"site": "S1", "mean": 4.04, "tensor": [[5.33, 0, 1.92], [0, 2.63, 0], [-0.33, 0, 4.16]]}, {"site": "S2", "mean": 4.04, "tensor": [[3.37, 0.08, 0.3], [-0.28, 4.81, 0.15], [0.84, -0.37, 3.93]]}, {"site": "O1", "mean": -1.72, "tensor": [[-1.92, -0.14, -1.24], [-0.01, -0.86, -0.35], [-0.75, -0.53, -2.39]]}, {"site": "O2", "mean": -1.93, "tensor": [[-3.13, -1.04, 0.32], [-0.63, -1.02, 0.35], [0.59, 0.38, -1.65]]}, {"site": "O3", "mean": -1.9, "tensor": [[-0.98, -0.51, -0.12], [-0.79, -3.64, -0.73], [-0.34, -0.96, -1.09]]}, {"site": "O4", "mean": -1.72, "tensor": [[-0.91, -0.46, -0.27], [-0.48, -2.93, -1.03], [-0.29, -0.73, -1.32]]}, {"site": "O5", "mean": -1.95, "tensor": [[-1.55, -0.4, 0.14], [-0.37, -1.52, 0.82], [0.11, 0.74, -2.77]]}, {"site": "O6", "mean": -1.79, "tensor": [[-2.3, -0.27, -0.1], [-0.39, -1.16, 0.29], [-0.18, 0.3, -1.89]]}]}, "structure": {"cell": {"a": 17.426, "b": 6.807, "c": 8.354, "beta": 101.53}, "sites": [["Bi", "8f", 0.1498, 0.1051, 0.0527], ["S", "4e", 0, 0.9295, 0.25], ["S", "8f", 0.189, 0.4088, 0.6937], ["O", "8f", 0.0214, 0.1906, 0.8993], ["O", "8f", 0.0693, 0.0559, 0.2439], ["O", "8f", 0.1425, 0.409, 0.166], ["O", "8f", 0.1517, 0.2544, 0.5847], ["O", "8f", 0.1982, 0.3522, 0.8698], ["O", "8f", 0.2285, 0.056, 0.3261]], "relaxed_in": "r²SCAN", "starting_structure": "a calculated one from the Materials Project"}, "ground_state": {"method": "r²SCAN", "program": "dft", "energy_above_hull_meV_per_atom": 0, "magnetic_order": "none"}, "notes_on_the_results": {"notes": ["The field's k-mesh was a little too coarse. So the response is corrected by two thirds of the change that r²SCAN shows from that mesh to a converged one, since HSE06's electronic permittivity changed by about that share in our tests. Uncorrected, its mean is 3.07.", "The remaining notes are on the crystal's structure and ground state.", "Learned potentials relaxed some other structures of this formula and put them higher, and DFT didn't calculate them, so one may still be lower.", "Without spin–orbit coupling, a wide gap in r²SCAN of an oxide of Bi is typically within about 10% of the measured edge of absorption."]}, "run_times": {"this_property": ["HSE06 single point (34 atoms, 6 k-points): 45 s on 16 vCPUs (AMD EPYC).", "HSE06 DFPT permittivity and Born charges with their ground state (34 atoms, 6 k-points): 34 min on 16 vCPUs (Intel Xeon).", "r²SCAN DFPT permittivity and Born charges with their ground state, 2 runs (34 atoms): 78 s (6 k-points) and 18 min (30 k-points, 240-point k-mesh for the field's response in a reduced basis) on 16 vCPUs.", "Together these used 15 vCPU-hours."]}}